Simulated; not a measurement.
{"film": "amorphous In–Ga–Zn oxide (In:Ga:Zn = 3:1:1)", "defect": "one added H", "method": "Plane-wave PAW DFT in VASP 6.6.1, with the potentials In_d, Ga_d_GW, Zn, O and H, at 450 eV, in a periodic amorphous cell of about 72 metal atoms, made self-consistent at the one k-point (¼, ¼, ¼). Each run begins with a rough one in PBEsol, which in a charged cell gives a BRMIX warning, as it starts from neutral atoms. Every run is a single point at a structure that r²SCAN relaxed in our DFT code, in a cell that a learned potential had quenched. A defect's structure is a minimum from a search about one site. It needn't be the lowest there, nor its charge the stable one. The cell has one defect for about 100 O, and a uniform background cancels any charge. Its O are matched to the perfect film's by the least movement, which also names any vacant site, and a distance from the defect is from the nearest of that site and its H. The O K edge is the absorption of X-rays by one O's 1s electron, in the dipole approximation, as the mean of three polarisations. The cell is made self-consistent, without spin, with a whole 1s electron or half of one taken from that O and from the cell, in the meta-GGA r²SCAN or LAK. With that density held, the empty levels are found at four special k-points. A line's energy is its level, plus the cost in total energy of the whole hole in the same functional, plus one constant for each method, which puts crystalline ZnO's highest peak at 537.6 eV, the median of seven published spectra, which span 1.1 eV. Lines are Gaussians, 1 eV wide at half height, and there are no vibrations or excitations of a second electron. Everything is for 528 to 548 eV. The edge is where the cross-section first reaches 0.25 Mb, the mean energy is weighted by it, and a peak is a maximum that stands out by 3% of the highest. An initial-state shift is the depth of r²SCAN's 1s level with no hole, less the mean in the perfect cell. For that, the levels of the half of the atoms that lie furthest from the defect are aligned with the perfect cell's. The O is the hydroxyl's, or at a vacancy the one within 4 Å whose level the vacancy changes most, up or down. It's compared with the O at the same site of the perfect film. A film's spectrum would be the mean over all its O. The initial-state shifts aren't corrected for the charged defect's periodic images or background. In, Ga and Zn count as bonded to O within 2.65, 2.35 and 2.5 Å, and to H within 2.45, 2.2 and 2.25, and H to O within 1.3.", "film's_making": "The film is modelled by 8 cubic, periodic and stoichiometric cells of 168 atoms, with no surface and no hydrogen of their own. A learned potential cooled each from a melt, at 10 K/ps from 1,900 to 700 K, at no pressure. r²SCAN relaxed the cells to zero pressure, though a cube keeps a shear stress of about 1 GPa, and aged them: it put a vacancy (neutral, and +2) or a proton at each O, or a hydride beside each metal atom, relaxed, undid that and relaxed again, and kept any form that was over 0.04 eV lower with no O–O or metal–metal bond. A wider search can still find lower ones. A sputtered or ALD film isn't made so, and its structure may differ.", "known_errors": "At three sites in r²SCAN with a whole hole, a 3×3×3 mesh in place of the four k-points changed the cross-section by 1% on average, and moved the edge and peaks by at most 0.1 eV, though a faint peak can come or go. No larger cell was tried, and no second code has repeated a spectrum.", "lab_check": "Six measured peaks of crystalline β-Ga₂O₃, In₂O₃ and Mg(OH)₂ were compared with our nearest ones. On the scale that we had fixed beforehand, from the highest peaks of ZnO and MgO, r²SCAN's with a whole hole were 1.0 eV off on average, or 30% of the peaks' spacing, which misses our bar of 15%. That matched different peaks of MgO, so after seeing the spectra we set the scale here on ZnO alone. On it the miss is 0.5 eV (15%) with a whole hole in either functional, which is no fresh test. Half a hole does as well on the oxides, but gives no separate first peak in the hydroxide. The heights weren't checked, and we found no measured spectrum of a film like these or of a defect.", "series": "O K edges: added H atoms in amorphous In–Ga–Zn oxide (In:Ga:Zn = 3:1:1)", "cell": {"name": "cell 4, site 114", "atoms_with_no_defect": "In42 Ga14 Zn14 O98", "side_Å": 13.01, "film's_density_g/cm³": 6.27}, "charge": "+1", "hydrogen_is": "a hydroxyl", "atoms_within_4_Å_of_the_defect_or_described_below,_by_their_numbers_in_this_cell,_xyz_in_Å": "H 168: 0.00 0.00 0.00; O 121: 0.77 0.21 0.56; O 114: -1.66 -0.43 -1.28; Ga 43: 0.65 -0.85 2.30; O 71: -0.95 -1.64 1.81; Zn 66: -2.13 -1.52 0.27; O 127: 1.45 -0.98 -1.96; In 10: 2.33 0.78 -1.01; In 33: 0.77 2.33 1.54; In 5: -0.56 -1.31 -2.80; O 95: -1.28 2.54 1.62; O 122: 1.19 -3.06 0.85; O 83: -0.64 2.98 -1.52; O 91: 1.03 0.87 3.14; O 106: 2.31 2.55 0.08; In 28: -2.90 1.18 1.62; In 38: 1.69 -2.98 -1.15; O 81: -3.69 -0.45 0.62; O 137: 1.76 2.21 -2.49; O 88: -0.25 -3.26 -1.97; In 25: -3.61 0.46 -1.52; O 116: 2.36 -1.49 2.79; In 18: -0.18 2.16 -3.34", "O": "atom 121", "is": "a hydroxyl's O", "neighbours_(and_how_many_O_each_metal_has)": "Ga at 2.04 Å (5 O), In at 2.28 Å (5 O), In at 2.34 Å (6 O); H at 0.979 Å", "from_the_defect_Å": 0.98, "in_the_perfect_film": "Ga at 1.84 Å (4 O), In at 2.08 Å (5 O), In at 2.16 Å (6 O)", "moved_from_there_Å": 0.23, "initial-state_shift_in_r²SCAN_eV": 1.36, "of_which_the_change_from_the_perfect_film_eV": 1.4, "absorption_in_the_perfect_film": {"cross-section_in_Mb_at_every_0.5_eV_from_528_eV": {"r²SCAN, whole hole": "0.00 0.00 0.00 0.00 0.00 0.01 0.06 0.18 0.41 0.66 0.87 0.94 0.90 0.83 0.69 0.56 0.52 0.56 0.67 0.74 0.73 0.76 0.77 0.67 0.56 0.55 0.56 0.57 0.54 0.44 0.33 0.28 0.27 0.28 0.29 0.31 0.32 0.31 0.30 0.31 0.34", "r²SCAN, half a hole": "0.00 0.00 0.00 0.00 0.01 0.04 0.11 0.24 0.39 0.59 0.79 0.87 0.94 0.93 0.75 0.63 0.63 0.73 0.80 0.79 0.80 0.91 0.95 0.82 0.72 0.71 0.74 0.77 0.69 0.53 0.41 0.36 0.34 0.35 0.37 0.37 0.35 0.34 0.33 0.36 0.38", "LAK, whole hole": "0.00 0.00 0.00 0.00 0.00 0.02 0.07 0.21 0.44 0.67 0.85 0.93 0.90 0.82 0.66 0.54 0.50 0.55 0.66 0.72 0.70 0.72 0.73 0.63 0.53 0.52 0.54 0.54 0.51 0.43 0.33 0.28 0.28 0.28 0.29 0.30 0.31 0.30 0.30 0.31 0.34"}, "peaks_in_eV_(and_Mb)": {"r²SCAN, whole hole": "533.4 (0.94), 538.8 (0.78)", "r²SCAN, half a hole": "534.2 (0.96), 538.8 (0.96), 541.4 (0.77)", "LAK, whole hole": "533.5 (0.93), 538.8 (0.74)"}, "edge_eV": {"r²SCAN, whole hole": 531.67, "r²SCAN, half a hole": 531.54, "LAK, whole hole": 531.6}, "mean_energy_eV": {"r²SCAN, whole hole": 538.39, "r²SCAN, half a hole": 538.63, "LAK, whole hole": 538.35}}, "absorption_with_the_defect": {"cross-section_in_Mb_at_every_0.5_eV_from_528_eV": {"r²SCAN, whole hole": "0.00 0.00 0.00 0.00 0.00 0.00 0.00 0.00 0.00 0.02 0.07 0.21 0.44 0.68 0.95 1.21 1.41 1.39 1.11 0.77 0.63 0.73 0.99 1.04 0.78 0.62 0.61 0.62 0.57 0.52 0.49 0.47 0.45 0.37 0.29 0.26 0.28 0.29 0.29 0.29 0.30", "r²SCAN, half a hole": "0.00 0.00 0.00 0.00 0.00 0.00 0.00 0.00 0.01 0.04 0.12 0.24 0.38 0.54 0.68 0.80 0.93 1.02 1.01 0.92 0.81 0.90 1.12 1.21 1.08 1.00 0.97 0.89 0.82 0.75 0.70 0.67 0.56 0.42 0.36 0.35 0.35 0.36 0.35 0.33 0.34", "LAK, whole hole": "0.00 0.00 0.00 0.00 0.00 0.00 0.00 0.00 0.00 0.02 0.07 0.20 0.43 0.69 0.96 1.27 1.45 1.39 1.13 0.79 0.60 0.65 0.89 1.01 0.79 0.59 0.56 0.58 0.55 0.50 0.49 0.46 0.45 0.39 0.31 0.27 0.28 0.29 0.28 0.28 0.29"}, "peaks_in_eV_(and_Mb)": {"r²SCAN, whole hole": "536.2 (1.43), 539.3 (1.07)", "r²SCAN, half a hole": "536.7 (1.03), 539.4 (1.22)", "LAK, whole hole": "536.1 (1.46), 539.4 (1.01)"}, "edge_eV": {"r²SCAN, whole hole": 533.59, "r²SCAN, half a hole": 533.53, "LAK, whole hole": 533.62}, "mean_energy_eV": {"r²SCAN, whole hole": 539.19, "r²SCAN, half a hole": 539.86, "LAK, whole hole": 539.16}}, "change_from_the_perfect_film_eV": {"edge": {"r²SCAN, whole hole": 1.92, "r²SCAN, half a hole": 1.99, "LAK, whole hole": 2.02}, "mean energy": {"r²SCAN, whole hole": 0.8, "r²SCAN, half a hole": 1.23, "LAK, whole hole": 0.81}}, "run_times": ["r²SCAN ground state, with core levels and field gradients, in VASP, 2 runs (168 to 169 atoms): 783 to 842 s each on 16 vCPUs (AMD EPYC, Intel Xeon).", "r²SCAN single point with a core hole, and its absorption at that density, in VASP, 2 runs (168 to 169 atoms): 2,161 to 3,649 s each on 16 vCPUs (AMD EPYC).", "r²SCAN single point with half a core hole, and its absorption at that density, in VASP, 2 runs (168 to 169 atoms): 1,374 to 2,393 s each on 16 vCPUs (AMD EPYC).", "LAK single point with a core hole, and its absorption at that density, in VASP, 2 runs (168 to 169 atoms): 2,981 to 3,012 s each on 16 vCPUs (AMD EPYC, Intel Xeon).", "LAK ground state, with core levels and field gradients, in VASP, 2 runs (168 to 169 atoms): 495 to 951 s each on 16 vCPUs (AMD EPYC, Intel Xeon)."]}